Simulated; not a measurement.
{"material": "amorphous DyLaO₃ on GaN", "family": "amorphous insulators on GaN and silicon carbide", "design": {"channel": "GaN", "host": "La", "guest": "Dy", "share": 0.5, "nitrogen": 0}, "what": "one cell of amorphous DyLaO₃", "formula": "Dy19La19O57", "method": "Quenched from the melt with the learned potential PET-MAD, which also gave the vibrations, and relaxed with its cell in r²SCAN (our DFT code). The gap with vibrations is from one snapshot, so its difference from the gap at rest is noisy. A gap is at Γ. It passes over one filled level for every 20 anions, and up to as many empty ones that are spread over fewer than ten atoms. The optical permittivity is from r²SCAN in VASP.", "check_against_measurements": {"summary": "Barriers for holes were compared with 18 photoemission values from three groups, mostly of simple oxides on GaN. A change of insulator within one group's values was 0.63 eV off, against 1.03 eV for predicting no change, but among the metal oxides alone it was hardly better than predicting no change. Barriers for electrons failed the same check (1.6 eV off, no better than no change), and oxynitrides, the interface's own dipole and the other properties are unchecked.", "properties": {"barrier for holes": {"bar": "missed, with an error in a change of 0.63 eV, where 0.5 was allowed and predicting no change gives 1.03", "least_change_taken_as_resolved": "0.65 eV"}}, "failed": {"barrier for electrons": "an error in a change of 1.63 eV, against a bar of 0.50 and 1.60 for predicting no change"}}, "known_limit": "Against 12 measured cases on GaN and SiC, ten of this method's conduction edges were within about 0.8 eV, as often high as low. MgO's was about 3 eV too low, and that of an oxide of Al and Ti 1.5 eV too high. So a change in the barrier for electrons between insulators was no better than predicting none. Where our DFT code holds a lanthanide's 4f shell in the core, it uses pslibrary's PAW files with an added f projector. That projector was set by agreement with VASP, so a repeat in VASP isn't wholly independent.", "caveats": ["The learned potential treated Dy as Y. DFT has Dy with its 4f shell in the core, so the edges leave out any 4f levels.", "By our own rule, a cell is partly crystallised if its cations' strongest Bragg peak is over half a perfect crystal's. Glassy ones have 0.15 to 0.4 of it, and some lie between.", "The hybrid's gaps of these glasses can miss those of real films by about 2 eV either way. Silica's is 9.9 eV against a measured 8.9 (Afanas'ev and Stesmans, 2000), and MgO's barriers on GaN are 2.3 eV for holes and 0.1 for electrons, against a measured 1.2 and 2.8 (Supardan and colleagues, 2019)."], "quench_ps": 14.1, "partly_crystallised": false, "density_g_cm3": 7.178, "optical_permittivity_zz": 4.103, "gap_ev": {"r2scan": 3.663, "hse06": 4.654, "dielectric_dependent_pbe0": 5.341, "dielectric_dependent_pbe0_with_vibrations": 5.155}, "cations": {"Dy": {"anions_around": 6.0, "median_bond_angstrom": 2.272}, "La": {"anions_around": 6.421, "median_bond_angstrom": 2.459}}, "largest_force_left_ev_angstrom": 0.032, "structure_from_learned_potential": {"lattice_angstrom": [[11.574, 0.0, 0.0], [0.0, 11.574, 0.0], [0.0, 0.0, 11.574]], "sites_fractional": [["La", 0.3034, 0.0481, 0.4909], ["Dy", 0.8858, 0.5775, 0.1521], ["O", 0.4238, 0.1758, 0.2036], ["Dy", 0.9779, 0.5713, 0.4793], ["O", 0.9466, 0.5154, 0.6697], ["O", 0.1212, 0.5409, 0.0517], ["O", 0.573, 0.754, 0.9754], ["Dy", 0.0168, 0.1072, 0.5637], ["O", 0.7723, 0.7397, 0.781], ["La", 0.0608, 0.3131, 0.018], ["O", 0.1463, 0.8567, 0.1382], ["O", 0.3133, 0.7139, 0.002], ["Dy", 0.8533, 0.8017, 0.6171], ["O", 0.1267, 0.1423, 0.4188], ["O", 0.1817, 0.0457, 0.6465], ["O", 0.657, 0.4925, 0.7065], ["O", 0.5256, 0.8995, 0.3354], ["O", 0.0423, 0.1379, 0.1618], ["O", 0.7013, 0.0125, 0.8567], ["La", 0.4394, 0.3607, 0.2727], ["Dy", 0.8838, 0.0416, 0.2046], ["O", 0.4626, 0.4565, 0.4595], ["La", 0.5733, 0.5827, 0.0945], ["O", 0.1618, 0.5107, 0.5252], ["La", 0.5066, 0.8669, 0.5516], ["O", 0.9209, 0.9854, 0.0101], ["La", 0.8191, 0.3576, 0.6677], ["O", 0.0734, 0.1481, 0.8818], ["O", 0.7417, 0.1698, 0.1694], ["La", 0.5714, 0.67, 0.7884], ["Dy", 0.2158, 0.1613, 0.2451], ["La", 0.879, 0.5905, 0.8532], ["La", 0.7276, 0.3198, 0.0318], ["La", 0.7483, 0.8614, 0.9835], ["O", 0.1864, 0.8869, 0.8902], ["O", 0.5253, 0.6738, 0.5834], ["O", 0.34, 0.2396, 0.4346], ["Dy", 0.5435, 0.0823, 0.7754], ["O", 0.9595, 0.3847, 0.4362], ["O", 0.2611, 0.977, 0.308], ["O", 0.1962, 0.3796, 0.8692], ["Dy", 0.1355, 0.4873, 0.7186], ["Dy", 0.5802, 0.0626, 0.2349], ["La", 0.1442, 0.8421, 0.6935], ["O", 0.8069, 0.6624, 0.4859], ["O", 0.6317, 0.2347, 0.6885], ["O", 0.8992, 0.3873, 0.1427], ["Dy", 0.196, 0.5393, 0.2228], ["O", 0.4919, 0.5148, 0.9085], ["O", 0.109, 0.2825, 0.6403], ["O", 0.8633, 0.1701, 0.6451], ["O", 0.2042, 0.357, 0.2705], ["O", 0.0235, 0.6207, 0.2902], ["La", 0.0946, 0.8177, 0.3386], ["La", 0.331, 0.6175, 0.5293], ["La", 0.8842, 0.0954, 0.8338], ["O", 0.7044, 0.356, 0.4943], ["O", 0.9166, 0.8844, 0.3106], ["O", 0.4444, 0.9696, 0.0726], ["O", 0.6188, 0.4012, 0.1914], ["O", 0.3036, 0.5803, 0.7315], ["Dy", 0.3061, 0.5319, 0.9447], ["La", 0.8064, 0.3038, 0.3231], ["Dy", 0.2256, 0.1991, 0.7697], ["Dy", 0.4086, 0.15, 0.0182], ["La", 0.717, 0.0961, 0.5266], ["O", 0.2309, 0.178, 0.0512], ["O", 0.9584, 0.9503, 0.674], ["O", 0.368, 0.0671, 0.853], ["O", 0.7457, 0.5278, 0.0003], ["O", 0.7178, 0.9331, 0.1729], ["O", 0.5515, 0.2383, 0.9267], ["O", 0.4943, 0.8688, 0.7589], ["O", 0.2989, 0.8319, 0.5494], ["Dy", 0.4992, 0.2706, 0.5342], ["Dy", 0.5284, 0.3682, 0.7918], ["Dy", 0.1124, 0.7331, 0.9926], ["La", 0.3596, 0.839, 0.2109], ["O", 0.6008, 0.1765, 0.3841], ["O", 0.2763, 0.6832, 0.3213], ["O", 0.3924, 0.2827, 0.6987], ["O", 0.4995, 0.0681, 0.5849], ["O", 0.8637, 0.1206, 0.3946], ["O", 0.9169, 0.7086, 0.0168], ["Dy", 0.386, 0.8734, 0.9151], ["Dy", 0.1112, 0.0178, 0.0173], ["O", 0.7241, 0.639, 0.2308], ["Dy", 0.1487, 0.3312, 0.4582], ["O", 0.7144, 0.8931, 0.5302], ["La", 0.6447, 0.542, 0.4943], ["La", 0.7352, 0.8082, 0.3315], ["O", 0.8729, 0.3079, 0.881], ["O", 0.3703, 0.4979, 0.1327], ["O", 0.0318, 0.7537, 0.5381], ["O", 0.0746, 0.6573, 0.8166]]}, "structure_after_r2scan": {"lattice_angstrom": [[10.957, 0.083, -0.238], [0.083, 11.877, 0.212], [-0.238, 0.212, 11.811]], "sites_fractional": [["La", 0.3195, 0.0569, 0.4779], ["Dy", 0.886, 0.5827, 0.1379], ["O", 0.4193, 0.1925, 0.1971], ["Dy", 0.9863, 0.5636, 0.4713], ["O", 0.9405, 0.5117, 0.6587], ["O", 0.101, 0.5461, 0.0605], ["O", 0.5585, 0.765, 0.9618], ["Dy", 0.0184, 0.0975, 0.5556], ["O", 0.7687, 0.7235, 0.7522], ["La", 0.0478, 0.3125, 0.0093], ["O", 0.1551, 0.8548, 0.1384], ["O", 0.3152, 0.711, 0.006], ["Dy", 0.8699, 0.7804, 0.6068], ["O", 0.1295, 0.1451, 0.4148], ["O", 0.1976, 0.0422, 0.6388], ["O", 0.6547, 0.4921, 0.7334], ["O", 0.529, 0.9242, 0.3576], ["O", 0.0331, 0.1457, 0.1525], ["O", 0.6873, 0.9996, 0.8521], ["La", 0.4455, 0.3642, 0.2793], ["Dy", 0.8798, 0.0502, 0.212], ["O", 0.4787, 0.4602, 0.4677], ["La", 0.5546, 0.595, 0.0937], ["O", 0.1745, 0.4963, 0.5273], ["La", 0.5122, 0.8656, 0.5727], ["O", 0.9172, 0.9746, 0.0235], ["La", 0.8401, 0.326, 0.6897], ["O", 0.0487, 0.1379, 0.8748], ["O", 0.7303, 0.1811, 0.1711], ["La", 0.5476, 0.6602, 0.7936], ["Dy", 0.2109, 0.174, 0.2394], ["La", 0.8722, 0.5775, 0.8482], ["La", 0.7158, 0.3418, 0.03], ["La", 0.7415, 0.8503, 0.0179], ["O", 0.1682, 0.8913, 0.8896], ["O", 0.5332, 0.6763, 0.5795], ["O", 0.3478, 0.2476, 0.4366], ["Dy", 0.5443, 0.1146, 0.7809], ["O", 0.9709, 0.3946, 0.41], ["O", 0.2638, 0.9956, 0.2947], ["O", 0.1979, 0.3735, 0.8666], ["Dy", 0.1499, 0.486, 0.7167], ["Dy", 0.5742, 0.0757, 0.241], ["La", 0.1836, 0.8423, 0.6843], ["O", 0.8104, 0.6623, 0.4671], ["O", 0.629, 0.2615, 0.7046], ["O", 0.8943, 0.3932, 0.1396], ["Dy", 0.1904, 0.538, 0.2262], ["O", 0.4822, 0.5117, 0.9262], ["O", 0.0837, 0.2623, 0.6313], ["O", 0.8564, 0.1361, 0.6569], ["O", 0.2061, 0.3599, 0.274], ["O", 0.0203, 0.6304, 0.2891], ["La", 0.1034, 0.8118, 0.348], ["La", 0.3418, 0.6119, 0.5136], ["La", 0.8932, 0.0162, 0.8182], ["O", 0.721, 0.3483, 0.5097], ["O", 0.9215, 0.8963, 0.3275], ["O", 0.4451, 0.9761, 0.0848], ["O", 0.6292, 0.4239, 0.2001], ["O", 0.3466, 0.5407, 0.723], ["Dy", 0.2831, 0.5334, 0.9541], ["La", 0.8021, 0.3119, 0.3221], ["Dy", 0.2157, 0.1847, 0.7666], ["Dy", 0.4084, 0.1511, 0.0176], ["La", 0.7165, 0.0834, 0.5166], ["O", 0.2231, 0.1777, 0.0441], ["O", 0.9777, 0.9261, 0.6581], ["O", 0.3681, 0.0642, 0.8585], ["O", 0.7361, 0.5407, 0.9989], ["O", 0.7114, 0.9468, 0.1848], ["O", 0.5364, 0.2539, 0.9228], ["O", 0.4099, 0.8236, 0.7498], ["O", 0.3022, 0.8412, 0.5148], ["Dy", 0.5146, 0.2808, 0.5404], ["Dy", 0.4915, 0.3872, 0.7882], ["Dy", 0.1104, 0.7433, 0.9923], ["La", 0.3625, 0.8513, 0.2217], ["O", 0.594, 0.1923, 0.3848], ["O", 0.2899, 0.6748, 0.3187], ["O", 0.3796, 0.2662, 0.6931], ["O", 0.5156, 0.0698, 0.5983], ["O", 0.8663, 0.1251, 0.3933], ["O", 0.9109, 0.7125, 1.0], ["Dy", 0.386, 0.8733, 0.9242], ["Dy", 0.1099, 0.0201, 0.0249], ["O", 0.7254, 0.6938, 0.1813], ["Dy", 0.1554, 0.3249, 0.4601], ["O", 0.7257, 0.8867, 0.5312], ["La", 0.6711, 0.5349, 0.5409], ["La", 0.732, 0.8118, 0.3346], ["O", 0.8776, 0.3615, 0.8872], ["O", 0.3606, 0.4969, 0.1354], ["O", 0.0609, 0.7312, 0.5388], ["O", 0.1151, 0.6269, 0.8311]]}, "run_times": ["r²SCAN and HSE06 on the channel's crystal in our DFT code (4 atoms): 11 s on 16 vCPUs (Intel Xeon).", "melt, quench and vibrations of the glass with PET-MAD, 6 runs (95 atoms): 1,650 to 1,878 s each on 4 vCPUs (AMD EPYC).", "r²SCAN relaxation of the glass in our DFT code, 6 runs (95 atoms): 185 to 616 s each on 16 vCPUs (AMD EPYC, Intel Xeon).", "levels of the glass in our DFT code, once with HSE06 and twice with dielectric-dependent PBE0, 6 runs (95 atoms): 263 to 731 s each on 16 vCPUs (AMD EPYC, Intel Xeon).", "melt and quench of the insulator on the channel with PET-MAD, 10 runs (277 atoms): 744 to 3,292 s each on 16 vCPUs (AMD EPYC, Intel Xeon).", "r²SCAN relaxation of the stack in our DFT code, 10 runs (367 atoms): 502 to 929 s each on 16 vCPUs (AMD EPYC, Intel Xeon)."]}